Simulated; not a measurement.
{"formula": "ScZr6N8", "space_group": "Fm-3m", "property": "Raman spectrum", "method": {"name": "harmonic modes at Γ, from force constants by perturbation theory in r²SCAN", "program": "The DFT code, with our own scripts for the modes and their symmetries", "known_error": "In our tests on 8 metals, half of 23 measured Raman lines were met within 2.1%, but three were 13 to 15% off."}, "notes": ["Only a few kinds of bond are examined in naming a mode's motion, so it may also stretch others.", "The lines' areas aren't calculated.", "The k-points can move a metal's low modes far: in our tests a denser mesh raised one by half in one metal, and made a large imaginary one real in another."], "caution": "Some of these results are doubtful; see the notes after them.", "values": {"lines_allowed_by_symmetry": 4, "strongest_line_cm-1": null, "strongest_line_percent_of_area": null, "strongest_line_efficiency_1e-9_per_cm_per_sr": null, "total_efficiency_1e-9_per_cm_per_sr": null, "lines": [{"frequency_cm-1": 453, "symmetry": "Eg", "kinetic_energy_and_motion": "N 100%; stretches Sc–N"}, {"frequency_cm-1": 530, "symmetry": "T2g", "kinetic_energy_and_motion": "N 100%; stretches Zr–N"}, {"frequency_cm-1": 590, "symmetry": "A1g", "kinetic_energy_and_motion": "N 100%; stretches Sc–N"}, {"frequency_cm-1": 605, "symmetry": "T2g", "kinetic_energy_and_motion": "N 100%; stretches Zr–N"}], "optical_modes_by_where_symmetry_allows_them": {"Raman": "A1g + Eg + 2T2g", "infrared": "6T1u", "neither Raman nor infrared": "A2u + Eu + T1g + 3T2u"}}, "structure": {"cell": {"a": 9.078}, "sites": [["Sc", "4a", 0, 0, 0], ["Zr", "24d", 0, 0.25, 0.25], ["N", "8c", 0.25, 0.25, 0.25], ["N", "24e", 0.2407, 0, 0]], "relaxed_in": "r²SCAN", "starting_structure": "a calculated one from the Alexandria database"}, "ground_state": {"method": "r²SCAN", "program": "dft", "energy_above_hull_meV_per_atom": 28, "magnetic_order": "none"}, "notes_on_the_results": {"notes": ["In r²SCAN the crystal has no gap, so any laser would be in resonance.", "A separate calculation of its harmonic spectrum, by frozen waves, found no imaginary mode at its own wavevectors."]}, "run_times": {"this_property": ["r²SCAN DFPT Γ-point phonons with their ground state (15 atoms, 8×8×8 k-mesh): 8.5 min on 16 vCPUs (Intel Xeon)."]}}